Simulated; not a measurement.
{"formula": "YWN3", "space_group": "Ama2", "property": "electronic permittivity and Born charges", "method": {"name": "HSE06 perturbation theory, with the ions held, on the structure from r²SCAN", "program": "dft", "known_error": "In our tests of HSE06 on 19 crystals without moments, the electronic permittivity was typically 2% from the measured one, and at worst 35% too low."}, "notes": ["Those differ slightly, which adds to the error of any difference between the runs, and can by itself fail a check.", "The indices and the reflectance, at normal incidence, hold well below the gap and above the vibrations, and the polarisability is by Clausius and Mossotti's relation. A single permittivity is a mean over directions, and the single index and the reflectance follow from the mean electronic permittivity. The principal indices are listed lowest first, and the birefringence is their spread.", "Tensors have x along a and y in the plane of a and b, and a Born tensor is that of the atom at its site's listed position, with a row for each direction of the field. An element's sites are numbered in the structure's order.", "The structure's stability wasn't tested in HSE06.", "The values leave out spin–orbit coupling.", "The remaining notes are on the crystal's structure and ground state.", "The gap in r²SCAN is typically 20 to 30% too narrow, by our tests."], "caution": "Some of these results are doubtful; see the notes after them.", "values": {"electronic_permittivity": 6.25, "refractive_index": 2.5, "principal_refractive_indices": [2.45, 2.45, 2.595], "birefringence": 0.145, "reflectance_below_the_gap": 0.184, "electronic_polarisability_Å3_per_formula_unit": 11.2, "electronic_permittivity_tensor": [[6.73, 0, 0], [0, 6.0, 0], [0, 0, 6.0]], "born_charges_e": [{"site": "Y", "mean": 4.19, "tensor": [[3.99, 0, 0], [0, 3.84, 0.97], [0, -0.31, 4.75]]}, {"site": "W", "mean": 5.17, "tensor": [[6.79, 0, 0], [0, 4.76, 0.11], [0, -0.73, 3.96]]}, {"site": "N1", "mean": -3.4, "tensor": [[-6.05, 0, 0], [0, -3.09, -0.52], [0, -0.59, -1.07]]}, {"site": "N2", "mean": -3.23, "tensor": [[-2.58, 0, 0], [0, -4.01, 0.97], [0, 1.23, -3.1]]}, {"site": "N3", "mean": -2.72, "tensor": [[-2.15, 0, 0], [0, -1.48, -1.12], [0, -1.34, -4.54]]}]}, "structure": {"cell": {"a": 3.746, "b": 14.556, "c": 5.427}, "sites": [["Y", "4b", 0.25, 0.1704, 0], ["W", "4b", 0.25, 0.4117, 0.0486], ["N", "4b", 0.25, 0.0553, 0.6384], ["N", "4b", 0.25, 0.3033, 0.2284], ["N", "4b", 0.25, 0.3827, 0.7273]], "relaxed_in": "r²SCAN", "starting_structure": "a calculated one from the Materials Project"}, "ground_state": {"method": "r²SCAN", "program": "dft", "energy_above_hull_meV_per_atom": 35, "magnetic_order": "none"}, "notes_on_the_results": {"notes": ["The field's k-mesh was a little too coarse. So HSE06's response is corrected by two thirds of the change that r²SCAN shows from that mesh to a converged one, since HSE06's electronic permittivity changed by about that share in our tests. Uncorrected, the mean electronic permittivity is 6.13.", "The remaining notes are on the crystal's structure and ground state.", "The crystal lies 35 meV per atom above another structure of this formula, one from our own calculations in space group Pnma."]}, "run_times": {"this_property": ["HSE06 single point (10 atoms, 32 k-points): 21 s on 16 vCPUs (Intel Xeon).", "HSE06 DFPT permittivity and Born charges with their ground state (10 atoms, 32 k-points): 6.2 min on 16 vCPUs (Intel Xeon).", "r²SCAN DFPT permittivity and Born charges with their ground state (10 atoms, 32 k-points): 3.2 min on 4 vCPUs (Intel Xeon).", "r²SCAN DFPT permittivity and Born charges with their ground state (10 atoms, 96 k-points, further k-points of its own for the field's response): 16 s on 16 vCPUs (AMD EPYC).", "Together these used 2.0 vCPU-hours."]}}